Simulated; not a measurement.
{"formula": "LaNiRhZn", "space_group": "R3m", "property": "plasma frequency and Fermi velocity", "method": {"name": "r²SCAN", "program": "The DFT code and BoltzTraP2 26.3.1", "known_error": "In our tests on 28 metals, its plasma frequencies missed the measured ones by 13% in the median and were mostly too high, most of all in the magnets Fe and FeSn, at 1.7 and 2.6 times the measured."}, "notes": ["BoltzTraP2 interpolated the bands from 786 irreducible k-points. The sums over the Fermi surface are at 300 K, without spin–orbit coupling. The plasma frequency is Drude's, unscreened. All electrons are taken to have one mean free path λ, which isn't calculated. Correlations that make electrons heavier are left out."], "values": {"plasma_frequency_eV": 4.53, "rms_fermi_velocity_1e5_m_per_s": 4.97, "resistivity_times_mean_free_path_1e-16_ohm_m2": 12.4, "lowest_plasma_frequency_eV": 3.2, "highest_plasma_frequency_eV": 5.06, "resistivity_times_mean_free_path_along_best_axis_1e-16_ohm_m2": 10.2, "resistivity_times_mean_free_path_along_worst_axis_1e-16_ohm_m2": 22.3}, "structure": {"cell": {"a": 4.313, "c": 14.298}, "sites": [["La", "3a", 0, 0, 0], ["Ni", "3a", 0, 0, 0.1894], ["Rh", "3a", 0, 0, 0.803], ["Zn", "3a", 0, 0, 0.4995]], "relaxed_in": "r²SCAN", "starting_structure": "a calculated one from the Alexandria database"}, "ground_state": {"method": "r²SCAN", "program": "dft", "energy_above_hull_meV_per_atom": 76, "magnetic_order": "none"}, "notes_on_the_results": {"notes": ["The plasma frequency is 5.06 eV in the ab plane and 3.20 along c, with a root mean square of 4.53. On their own k-mesh, these sums have 0.61 states per eV and atom at the Fermi level.", "The resistivity times λ is 10.2 × 10⁻¹⁶ Ω m² in the ab plane and 22.3 along c, with a harmonic mean of 12.4."]}, "run_times": {"this_property": ["r²SCAN single point with band energies, 4 runs (4 atoms, 675 k-points): from 17 s (bands at 146 k-points) to 25 s (bands at 320 k-points) on 4 vCPUs (AMD EPYC), summing to 88 s.", "r²SCAN single point with band energies (4 atoms, 675 k-points, bands at 786 k-points): 11 s on 16 vCPUs (AMD EPYC).", "BoltzTraP2, band interpolation and Boltzmann transport, 3 runs (4 atoms, 3 bands): from 4 s (146 irreducible k-points) to 6 s (786 irreducible k-points) on 4 vCPUs (Intel Xeon), summing to 15 s.", "Together these used 9.8 vCPU-minutes."]}}